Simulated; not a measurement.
{"compound": "Ni(C13H14)", "formula": "C13H14Ni", "g_per_mol": 228.9, "ligands_with_charges_guessed_from_their_bond_lengths": {"C13H14": "c1c[cH-]c(CCCc2ccc[cH-]2)c1, bound by 10 C"}, "crystal": "The start is a measured structure (at 100 K, Baljak et al., 2014, doi:10.1021/ja5014745; COD 4121669). As it's used here, it's in P2_1/c and is made of molecules, with 4 C13H14Ni in a primitive cell.", "method": "Plane-wave PAW DFT in VASP 6.6.1, at 520 eV, without spin–orbit coupling. rev-vdW-DF2 relaxed the crystal, with its cell and in its starting symmetry unless a mode at Γ proved clearly unstable, and the free molecule. r²SCAN-D4, r²SCAN+rVV10 and, in all but the dearest crystals, PBE0-D4 are single points on those structures. The compound is taken to stay this crystal and to evaporate whole: melting, other crystal forms, the loss of a ligand and decomposition weren't calculated, so a value doesn't show that it can be sublimed. Each molecule is in a cube that keeps it over 9 Å from its images, with a dipole correction. The crystal's k-mesh is 2×2×2 for its energies, in a primitive cell of 7.5×10.0×13.3 Å, and repeats over at least 10.5 Å for its relaxation. PBE0's exact exchange is cut off at 7 Å in both phases. No larger or smaller molecule was tried in the vapour. Its vibrations weren't calculated, so it has no vapour pressure, and the crystal's stability is untested.", "known_errors": ["In a check against measurements, rev-vdW-DF2 met our marks for enthalpies and temperatures, but missed our mark for changes between like compounds. They're mostly halides, carbonyls, cyclopentadienyls and β-diketonates, with no amide or alkoxide. Some vibrations, single points and gases' shapes were redone after its first scores.", "On 69 measured crystals the enthalpy's mean error was 13% in rev-vdW-DF2, 13% in r²SCAN-D4, 19% in r²SCAN+rVV10 and 11% in PBE0-D4, with biases of +8%, +3%, +17% and +3%. Part of that is the measurements', as two of one compound differ by 13% on average, in the 39 that have several. In rev-vdW-DF2 the change between 92 like pairs was off by 14 kJ/mol (81% of its mean size), with the right sign in 40 of the 53 changes of 10 kJ/mol or more.", "On 29, the kelvins at which a measured pressure is reached were off by 8%, 12%, 8% and 12%, in that order of methods, and the pressures by a mean 1.0, 1.6, 1.0 and 1.7 powers of ten. For the 16 metal-organics, hypothetical packings included, log10 of the calculated pressure over the measured one averaged +1.2, +1.9, +0.1 and +2.4, and 9 M(acac)3's entropies of sublimation were 12 to 20% too high, which r²SCAN+rVV10's high enthalpies offset.", "Hypothetical packings were off by 24% in 25 enthalpies and 15% in 6 temperatures, in rev-vdW-DF2. The worst temperature, ZrBr4's, was off by -44%.", "A second DFT program, our DFT code, repeated 44 early crystals' static energies on the same structures. It differed by a mean 1.5% in r²SCAN+rVV10, but was always lower in rev-vdW-DF2: by 4 to 7% for compounds with carbon, and by up to 18% for halides.", "In small crystals, 680 eV (six tested) or finer grids (five) moved the static energies by 0.6% at most. Another 3 Å on the least vacuum and the mesh's least repeat (eleven) moved them by up to 0.3%, or 2% in SbI3. A larger cell for the vibrations moved six crystals' entropies by up to 1.6%, and their lowest optical modes by up to 7%, but in 39 whose first cell had forces of over 0.04 eV/Å it moved the entropy by up to 6%, and in 17 of those a low mode by 10 to 58%. ", "For a random 30 early molecules of over 35 atoms, a longer search of the gas's shapes, from another seed, gained at most 0.6 kJ/mol (0.3% of the static energy). "], "spin": {"net_unpaired_electrons": "2", "about": "The lowest that was found in r²SCAN, for the molecule in its starting shape. It's held in both phases, with the crystal's molecules parallel.", "others_in_kJ_per_mol_above_it": {"0": 91}}, "sublimation": [{"change": "Ni(C13H14), crystal → Ni(C13H14), gas", "static_energy_kJ_per_mol": {"rev-vdW-DF2": 98.9, "r²SCAN-D4": 89.7, "r²SCAN+rVV10": 103.0, "PBE0-D4": 87.5, "range": "15.5 kJ/mol, 16% of their mean size"}, "enthalpy_at_298_K_kJ_per_mol_guessed_as_2RT_less": {"rev-vdW-DF2": 94.0, "r²SCAN-D4": 84.7, "r²SCAN+rVV10": 98.0, "PBE0-D4": 82.5, "range": "15.5 kJ/mol, 17% of their mean size"}}], "parts_of_the_first_static_energy_kJ_per_mol": {"parting_the_rigid_molecules_in_rev-vdW-DF2": 100.4, "their_relaxing_in_the_gas_in_rev-vdW-DF2": -1.4, "the_D4_term_of_r²SCAN-D4": 55.7, "the_D4_term_of_PBE0-D4": 90.9}, "in_rev-vdW-DF2": {"mean_bonds_Å": {"measured": {"Ni–C": 2.173}, "relaxed_crystal": {"Ni–C": 2.167}, "gas": {"Ni–C": 2.162}}, "crystal": {"density_g_per_cm3": 1.546, "short_contacts_between_molecules_Å": {"C···H": 2.62, "H···H": 2.2, "C···C": 3.61, "Ni···C": 4.14}, "space_group": "P2_1/c", "hall_symbol": "-P 2ybc", "cell_Å_and_degrees": [9.99, 7.513, 13.261, 90.0, 98.837, 90.0], "fractional_sites": "Ni 0.7080 0.5487 0.1478; C 0.8077 0.5765 0.4025; C 0.7557 0.7554 0.3551; C 0.9208 0.4901 0.3517; C 0.5790 0.7724 0.0820; C 0.4967 0.6462 0.1247; C 0.7595 0.2843 0.1021; C 0.8495 0.4099 0.0669; C 0.6825 0.8308 0.1619; C 0.5486 0.6276 0.2308; C 0.7778 0.2939 0.2111; C 0.9227 0.4966 0.1545; C 0.6646 0.7412 0.2544; C 0.8782 0.4264 0.2442; H 0.8479 0.5990 0.4838; H 0.7222 0.4823 0.4007; H 0.7016 0.8243 0.4104; H 0.8436 0.8400 0.3458; H 0.9614 0.3763 0.4001; H 0.0049 0.5861 0.3533; H 0.5655 0.8155 0.0027; H 0.4112 0.5743 0.0827; H 0.6900 0.1962 0.0544; H 0.8611 0.4345 0.9877; H 0.7636 0.9245 0.1545; H 0.5093 0.5372 0.2836; H 0.7201 0.2191 0.2602; H 0.9966 0.6032 0.1546"}, "gas": {"Ni(C13H14)": {"search": "The learned potential OrbMol-v2 relaxed 8 shaken starts, with any groups turned, and no other isomer tried. DFT relaxed the shape that it has in the crystal's start, and the potential's lowest. They ended within 0.3 kJ/mol.", "ligand_atoms_at_bonding_distance": "Ni has 10 C", "dipole_D_in_r²SCAN": 0.71, "structure_Å": "Ni 0.445 -0.007 -0.481; C -2.169 -0.023 1.645; C -1.447 1.342 1.663; C -1.262 -1.252 1.870; C 1.350 1.953 -0.807; C 0.240 1.799 -1.690; C 0.510 -1.991 -1.387; C 1.620 -1.847 -0.504; C 0.861 1.849 0.531; C -0.930 1.600 -0.895; C -0.686 -1.835 -0.620; C 1.106 -1.602 0.806; C -0.552 1.616 0.488; C -0.325 -1.579 0.743; H -2.937 -0.014 2.437; H -2.712 -0.138 0.690; H -2.218 2.132 1.723; H -0.854 1.420 2.592; H -1.915 -2.123 2.063; H -0.675 -1.099 2.793; H 2.384 2.123 -1.100; H 0.277 1.830 -2.776; H 0.562 -2.188 -2.455; H 2.670 -1.913 -0.778; H 1.460 1.900 1.439; H -1.935 1.429 -1.277; H -1.701 -1.871 -1.013; H 1.696 -1.425 1.704"}}}, "run_times": ["r²SCAN single point on a molecule, to choose its spin, in VASP, 2 runs (28 atoms): 83 to 94 s each on 16 vCPUs (AMD EPYC, Intel Xeon).", "rev-vdW-DF2 relaxation of a crystal and its cell in VASP (112 atoms): 2,010 s on 16 vCPUs (AMD EPYC).", "single points on a crystal, up to r²SCAN+rVV10, in VASP (112 atoms): 794 s on 16 vCPUs (Intel Xeon).", "single points on a crystal, up to PBE0, in VASP (112 atoms): 6,801 s on 32 vCPUs (AMD EPYC).", "rev-vdW-DF2 single point on a molecule in its crystal's shape, in VASP (28 atoms): 88 s on 16 vCPUs (AMD EPYC).", "a search of a molecule's shapes, with the learned potential OrbMol-v2 (28 atoms): 26 s on 8 vCPUs (AMD EPYC).", "rev-vdW-DF2 relaxation of a molecule in VASP, 2 runs (28 atoms): 433 to 817 s each on 16 vCPUs (AMD EPYC, Intel Xeon).", "single points on a molecule, up to r²SCAN+rVV10, in VASP (28 atoms): 340 s on 16 vCPUs (Intel Xeon).", "single points on a molecule, up to PBE0, in VASP (28 atoms): 217 s on 16 vCPUs (AMD EPYC)."]}